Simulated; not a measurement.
{"material": "amorphous Mg₃₁Al₃₀Si₂₆B₁₃ oxide", "family": "silicate glasses and oxynitrides", "design": {"base": "Si", "second": "B", "second_percent": 13, "third": "Al", "third_percent": 30, "fourth": "Mg", "fourth_percent": 31, "nitrogen": 0}, "nominal_atomic_percent": {"Al": 12.12, "B": 5.25, "Mg": 12.53, "O": 59.6, "Si": 10.51}, "method": "One cell of this glass, which learned potentials quenched from the melt and DFT then relaxed. One cell's values scatter about the glass's. Springs kept the hot anions from pairing. So fast a quench leaves more disorder than a real glass has, and the composition may really crystallise or unmix. VASP then calculated the cells in r²SCAN+rVV10 at one k-point, without spin. A cell counts as relaxed if no force is over 0.15 eV/Å. A learned potential proposes how the ions follow a strain or a field, and directions in which it slides are pinned. That can leave one cell's modulus a fifth too high. The moduli are Voigt's averages, an upper bound. Neighbours are counted within 1.32 times the cation's usual distance to its three nearest anions, and their means are over the cations. The mean bond length averages each kind of bond's median. The formation energy is from the elements' crystals and molecules, whose runs had their own cutoff and k-meshes, with no correction. The electrons' responses are plain r²SCAN's. The spectrum is of independent electrons on a finer mesh, with the empty bands raised by HSE06's shift. Tauc's line is fitted where α is 30,000 to 200,000 per cm, and no gap is given where it ends well below the cells' lowest transitions. The index is at 633 nm, from ε∞ in a finite field, with that spectrum's dispersion.", "check_against_measurements": {"summary": "Against measurements on dense films and bulk glasses of oxides and oxynitrides, this method's mean error, and its root-mean-square error in a change, were: density 1% low and 5% (45 cases); Young's modulus 18% low and 21% (29 cases); index 1% high and 3% (34 cases); dielectric constant κ 3% low and 37% (76 cases); Tauc gap 13% low and 23% (31 cases, and 1 with no value). Over amorphous materials of all sorts, they were 1% high and 2% for 50 bond lengths, and 1% high and 13% for 53 coordination numbers. No formation energy or thermal conductivity was compared.", "properties": {"density": {"bar": "met", "least_change_taken_as_resolved": "12%"}, "Young's modulus": {"bar": "missed, with an error in a change of 21% (23% among films), against a bar of 11% and 64% for predicting no change", "least_change_taken_as_resolved": "26%"}, "refractive index": {"bar": "missed, with an error in a change of 4.1% among films, against a bar of 3.5% and 19% for predicting no change", "least_change_taken_as_resolved": "7%"}, "dielectric constant κ": {"bar": "missed, with an error in a change of 37% (45% among films), against a bar of 15% and 90% for predicting no change", "least_change_taken_as_resolved": "57%"}, "Tauc gap": {"bar": "missed, with an error in a change of 23%, against a bar of 9% and 39% for predicting no change", "least_change_taken_as_resolved": "26%"}, "mean bond length": {"bar": "missed, with an error in a change of 2.7% among films, against a bar of 2% and 22% for predicting no change", "least_change_taken_as_resolved": "4%"}, "mean coordination number": {"bar": "missed, with an error in a change of 13% (15% among films), against a bar of 10% and 69% for predicting no change", "least_change_taken_as_resolved": "17%"}}}, "atoms_in_the_cell": {"Al": 12, "B": 6, "Mg": 13, "O": 60, "Si": 10}, "density_g_per_cm3": 2.896, "youngs_modulus_gpa": 115.755, "mean_coordination": 4.439, "mean_bond_length_angstrom": 1.828, "formation_energy_ev_per_atom": -2.981, "static_dielectric_constant": 7.477, "refractive_index": 1.623, "tauc_gap_ev": 6.05, "bulk_modulus_gpa": 90.041, "shear_modulus_gpa": 45.015, "electronic_dielectric_constant": 2.597, "hse06_gap_between_levels_at_gamma_ev": 5.789, "failures": [], "structure_from_the_learned_potential": {"cubic_cell_side_angstrom": 10.383, "positions_angstrom": {"Al": [[1.116, 7.578, 8.517], [8.565, 7.934, 6.981], [5.578, 5.794, 3.495], [8.815, 5.279, 3.237], [3.63, 0.668, 6.036], [6.554, 1.28, 2.756], [3.121, 0.034, 8.64], [1.658, 1.27, 1.084], [5.979, 8.648, 2.801], [6.455, 4.41, 8.656], [9.119, 0.443, 4.004], [2.837, 3.925, 1.895]], "B": [[8.915, 7.865, 9.7], [1.017, 4.589, 3.892], [2.05, 7.473, 5.693], [3.707, 6.496, 8.175], [1.279, 0.886, 4.091], [8.533, 3.427, 9.985]], "Mg": [[0.838, 9.501, 5.972], [9.849, 2.638, 2.019], [9.958, 4.465, 6.233], [5.791, 7.588, 9.703], [2.926, 8.418, 0.327], [3.75, 0.528, 2.831], [1.848, 4.453, 9.189], [0.521, 9.339, 1.749], [5.057, 7.719, 6.081], [3.15, 4.832, 5.982], [7.739, 5.483, 0.676], [2.729, 7.041, 3.283], [7.39, 2.635, 5.604]], "O": [[3.237, 5.223, 7.907], [9.01, 2.334, 9.314], [1.474, 3.003, 1.145], [8.456, 6.198, 6.765], [0.746, 6.205, 9.704], [6.257, 6.401, 5.186], [4.219, 9.724, 9.893], [5.84, 2.863, 9.028], [6.168, 8.977, 1.011], [7.152, 5.579, 2.609], [0.869, 1.227, 2.826], [3.202, 4.597, 0.222], [0.23, 0.754, 4.984], [2.878, 7.417, 8.774], [7.054, 8.843, 6.914], [2.499, 10.125, 1.534], [6.068, 2.517, 3.963], [9.682, 9.324, 3.209], [10.204, 4.06, 3.418], [9.072, 2.704, 6.574], [5.551, 1.216, 1.224], [1.262, 4.637, 5.236], [2.465, 10.12, 7.01], [6.654, 1.26, 6.974], [1.498, 7.493, 1.583], [9.597, 5.77, 1.516], [9.341, 8.689, 5.613], [9.746, 8.102, 0.422], [6.459, 0.305, 9.322], [0.588, 3.552, 7.971], [3.616, 2.607, 2.914], [2.059, 1.186, 9.571], [1.4, 9.225, 9.285], [4.301, 1.095, 7.872], [8.333, 1.428, 2.785], [8.127, 4.499, 4.879], [3.951, 2.379, 5.588], [8.466, 3.494, 0.933], [5.05, 9.864, 5.836], [6.534, 4.358, 6.894], [4.297, 7.089, 0.566], [5.013, 6.922, 7.943], [0.064, 0.503, 0.483], [1.148, 7.526, 6.762], [5.84, 5.344, 10.073], [2.007, 5.069, 3.03], [8.114, 4.526, 9.25], [9.547, 6.668, 4.002], [9.542, 8.119, 8.462], [2.558, 0.536, 4.442], [5.536, 10.27, 3.288], [3.253, 6.821, 5.686], [10.337, 0.758, 7.994], [7.43, 8.296, 3.681], [4.591, 4.969, 2.121], [4.551, 4.609, 4.547], [7.678, 0.409, 5.031], [4.772, 7.43, 3.274], [7.725, 7.295, 9.805], [1.718, 8.188, 4.59]], "Si": [[6.638, 10.202, 6.122], [9.853, 2.373, 7.921], [5.808, 1.452, 8.356], [0.262, 6.727, 0.808], [4.49, 5.51, 0.602], [0.66, 0.304, 9.375], [4.534, 3.026, 4.226], [8.971, 8.138, 4.087], [7.284, 5.428, 5.931], [5.598, 10.303, 0.265]]}}, "structure_relaxed_by_dft": {"cubic_cell_side_angstrom": 10.371, "positions_angstrom": {"Al": [[1.11, 7.575, 8.511], [8.552, 7.929, 6.988], [5.568, 5.79, 3.491], [8.798, 5.271, 3.233], [3.627, 0.657, 6.029], [6.558, 1.29, 2.742], [3.11, 0.028, 8.627], [1.66, 1.269, 1.09], [5.98, 8.637, 2.796], [6.436, 4.406, 8.645], [9.123, 0.458, 4.0], [2.831, 3.924, 1.893]], "B": [[8.9, 7.863, 9.701], [1.014, 4.582, 3.891], [2.041, 7.46, 5.689], [3.703, 6.496, 8.163], [1.29, 0.888, 4.095], [8.517, 3.417, 9.968]], "Mg": [[0.836, 9.487, 5.969], [9.847, 2.637, 2.012], [9.943, 4.463, 6.217], [5.789, 7.587, 9.683], [2.927, 8.411, 0.326], [3.754, 0.514, 2.833], [1.843, 4.449, 9.174], [0.528, 9.321, 1.752], [5.048, 7.719, 6.068], [3.149, 4.823, 5.983], [7.724, 5.469, 0.675], [2.729, 7.033, 3.287], [7.374, 2.64, 5.59]], "O": [[3.235, 5.216, 7.903], [8.997, 2.326, 9.29], [1.463, 3.003, 1.145], [8.437, 6.196, 6.764], [0.739, 6.2, 9.692], [6.24, 6.399, 5.175], [4.216, 9.72, 9.882], [5.827, 2.857, 9.018], [6.167, 8.969, 1.01], [7.136, 5.565, 2.603], [0.873, 1.231, 2.829], [3.189, 4.598, 0.223], [0.238, 0.755, 4.991], [2.873, 7.417, 8.763], [7.044, 8.838, 6.911], [2.501, 10.108, 1.538], [6.062, 2.514, 3.956], [9.681, 9.318, 3.215], [10.186, 4.048, 3.422], [9.059, 2.701, 6.552], [5.558, 1.231, 1.213], [1.268, 4.629, 5.236], [2.456, 10.098, 6.999], [6.641, 1.268, 6.95], [1.504, 7.479, 1.586], [9.582, 5.759, 1.524], [9.336, 8.677, 5.618], [9.734, 8.092, 0.441], [6.462, 0.298, 9.3], [0.599, 3.539, 7.955], [3.61, 2.602, 2.907], [2.054, 1.185, 9.559], [1.401, 9.214, 9.286], [4.298, 1.076, 7.856], [8.335, 1.442, 2.783], [8.109, 4.496, 4.871], [3.948, 2.366, 5.583], [8.456, 3.487, 0.932], [5.044, 9.85, 5.813], [6.517, 4.352, 6.885], [4.3, 7.091, 0.559], [5.012, 6.924, 7.93], [0.062, 0.501, 0.495], [1.134, 7.51, 6.76], [5.83, 5.333, 10.062], [1.998, 5.068, 3.022], [8.097, 4.521, 9.234], [9.539, 6.654, 4.003], [9.533, 8.12, 8.465], [2.569, 0.524, 4.441], [5.547, 10.265, 3.276], [3.249, 6.811, 5.685], [10.32, 0.747, 7.979], [7.428, 8.282, 3.676], [4.574, 4.97, 2.124], [4.547, 4.606, 4.544], [7.681, 0.406, 5.017], [4.765, 7.429, 3.27], [7.713, 7.287, 9.8], [1.708, 8.183, 4.583]], "Si": [[6.633, 10.193, 6.103], [9.845, 2.365, 7.898], [5.803, 1.448, 8.338], [0.265, 6.711, 0.816], [4.482, 5.509, 0.601], [0.65, 0.303, 9.368], [4.528, 3.022, 4.222], [8.968, 8.128, 4.092], [7.266, 5.427, 5.923], [5.602, 10.296, 0.261]]}}, "run_times": ["melt and quench on the learned potential PET-MAD-S 1.6 (with VASP's single points, to correct its pressure), 6 runs (97 to 104 atoms): 5,307 to 8,436 s each on 4 vCPUs (AMD EPYC, Intel Xeon).", "r²SCAN+rVV10 relaxation in VASP, 6 runs (97 to 104 atoms): 204 to 555 s each on 16 vCPUs (AMD EPYC, Intel Xeon).", "r²SCAN response to a field in VASP, 4 runs (97 to 104 atoms): 877 to 1,299 s each on 16 vCPUs (AMD EPYC).", "r²SCAN+rVV10 force constants in VASP, 4 runs (97 to 104 atoms): 390 to 563 s each on 16 vCPUs (AMD EPYC, Intel Xeon).", "r²SCAN+rVV10 elastic constants in VASP, 6 runs (97 to 104 atoms): 595 to 1,580 s each on 16 vCPUs (AMD EPYC, Intel Xeon).", "HSE06 levels in VASP, 4 runs (97 to 104 atoms): 91 to 137 s each on 16 vCPUs (AMD EPYC).", "r²SCAN optical spectrum in VASP, 4 runs (97 to 104 atoms): 376 to 820 s each on 16 vCPUs (AMD EPYC, Intel Xeon)."]}